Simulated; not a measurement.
{"formula": "ThS2Br2", "space_group": "C2/m", "property": "orbital make-up of the electronic states", "method": {"name": "r²SCAN+rVV10, with Löwdin's projections of the states", "program": "our DFT code", "known_error": "In our tests on 61 crystals, our DFT code and VASP agreed within 0.05 eV on a centre and 1 point on a share nine times in ten, but another choice of orbitals often changes a share by 10 to 60% of itself, and typically moves a centre by 0.1 eV, or by 0.3 for an early metal's d and 0.7 for a metal's p."}, "notes": ["Our DFT code projects the states on free atoms' orbitals, made orthogonal by Löwdin's method, and our own script averages over energy, so counts and shares are approximate.", "A shell's centre is the mean energy of the middle 80% of its filled states, over all its element's atoms, and its marks are the means around their 10% and 90% points. Its count includes its share of the bonds, so a formally empty shell has one too.", "Energies are from the valence-band top, and states are counted down to −12 eV, or −17 for Th 6d, S 3p and Br 4p. A shell may have gaps between its marks, so its centre is a mean and needn't be a level. Weight in a distant band can pull a mark far out, and the centre too.", "The shares of the highest filled and the lowest empty state are means over any states that are degenerate with them. Those within 0.3 eV can differ, since a flatter band nearby can outweigh that state.", "In reality the 5f states of Th are much changed by spin–orbit coupling and by correlation, which are left out, so their figures are only a rough guide.", "The rest of the states lies in shells that aren't named, such as most elements' outer s, or in no orbital, as between the atoms. Most metals' empty p shells aren't projected on, so their neighbours' counts and shares take in part of that weight.", "The d shell of Th is wide enough to take in part of the neighbours' states, so its weight in the filled states can be too high.", "The f shell of Th is empty in the free atom, so its count is mixed in from other states, and its weight in the filled states depends much on the projection.", "r²SCAN puts the empty f levels of Th too low, so their share of the lowest empty states can be too high.", "These states are calculated without spin–orbit coupling, which would split Br 4p, Th 5f and Th 6d.", "The remaining notes are on the crystal's structure and ground state.", "The gap in r²SCAN+rVV10 is typically 20 to 30% too narrow, by our tests."], "values": {"filled_shells": {"Th 6d": {"electrons_per_atom": 2.2, "centre_eV": null, "lower_mark_eV": null, "upper_mark_eV": -0.9}, "Th 5f": {"electrons_per_atom": 0.6, "centre_eV": -1.78, "lower_mark_eV": -4.0, "upper_mark_eV": -0.3}, "S 3p": {"electrons_per_atom": 4.2, "centre_eV": -2.55, "lower_mark_eV": -5.0, "upper_mark_eV": -0.4}, "Br 4p": {"electrons_per_atom": 5.3, "centre_eV": -2.53, "lower_mark_eV": -3.8, "upper_mark_eV": -1.6}}, "shares_within_0.3_eV_of_the_valence_band_top_percent": {"S 3p": 82, "Th 5f": 8, "Th 6d": 6, "Br 4p": 3, "the rest": 2}, "shares_within_0.3_eV_of_the_conduction_band_bottom_percent": {"Th 6d": 42, "Th 5f": 35, "S 3p": 14, "Br 4p": 2, "the rest": 7}, "shares_of_the_highest_filled_state_percent": {"S 3p": 81, "Th 5f": 9, "Th 6d": 5, "Br 4p": 3, "the rest": 2}, "shares_of_the_lowest_empty_state_percent": {"Th 6d": 44, "S 3p": 23, "Th 5f": 22, "Br 4p": 2, "the rest": 9}}, "structure": {"cell": {"a": 7.179, "b": 13.245, "c": 7.047, "beta": 111.23}, "sites": [["Th", "4g", 0, 0.1442, 0], ["S", "4i", 0.1327, 0, 0.3176], ["S", "4i", 0.3114, 0, 0.1406], ["Br", "8j", 0.2376, 0.1995, 0.7456]], "relaxed_in": "r²SCAN+rVV10", "starting_structure": "a calculated one, made by putting other elements into a structure from the Materials Project or the Crystallography Open Database and relaxing it with the learned potential PET-OMat"}, "ground_state": {"method": "r²SCAN+rVV10", "program": "our DFT code", "energy_above_hull_meV_per_atom": 39, "magnetic_order": "none"}, "notes_on_the_results": {"notes": ["Part of Th 6d lies far down, among the s bands, which pull its lower mark down to −13.3 eV, and can pull its centre too, which comes out at −4.01 eV, so neither is given as a value."]}, "run_times": {"this_property": ["Our DFT code, r²SCAN+rVV10 single point with density of states (10 atoms, 100 k-points, 900-point k-mesh for the density of states): 31 s on 16 vCPUs (AMD EPYC)."]}}